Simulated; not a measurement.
{"series": "on hydroxylated α-Al₂O₃(0001), with 15.3 bridging OH per nm²: Zr(NMe₂)₄ loses one NMe₂ after another, the first as it arrives from the gas", "what_changes": "the number of ligands already lost", "about": "These values are gathered from the members' own records, and the series may have further members that aren't given here. A pair of members is compared in the methods that have both. The methods disagree on it if two put it in opposite orders, each by more than any stated margin, and it's otherwise too close to tell if one is within that margin. Signs are counted likewise. A percentage is null where the mean size is within the margin. Agreement between methods doesn't show that they're right.", "quantities": [{"quantity": "the reaction energy, in eV", "methods_and_checks": ["Plane-wave PAW DFT on slabs in the DFT code, with no zero-point terms. A learned potential proposed the structures, r²SCAN+rVV10 converged them, and any other method is a single point on those. This sort of step missed our check against measurements. Against 4 measured apparent activation energies, of silanes with silica's OH and of water with Al–CH₃, with zero-point terms added, r²SCAN+rVV10 was off by 0.27 eV on average (31% of their mean size), and too low in 2. On the same structures the error was 0.26 eV (30%) in HSE06-D3(BJ), 0.28 eV (33%) in rev-vdW-DF2, 0.48 eV (56%) in RPBE. Of 5 differences over 0.3 eV between those cases, r²SCAN+rVV10 had the right sign in 3, and was off by 0.45 eV (55%) on average. One reference was measured in supercritical CO₂, and one is our slope through two measured rates. No barrier of a metal precursor, or on a nitride, was checked. As a rough test of energies, one molecule's ligand exchanges in r²SCAN+rVV10 released this share of a whole cycle's measured heat, which includes the film's condensation: 72% for Al₂O₃. RPBE has no dispersion term, so can put a state that dispersion binds, as it does a large adsorbed molecule, far too high. The methods' agreement is therefore also counted without it."], "members": [{"member": "0", "note": "Its own record lists a doubt.", "r²SCAN+rVV10": -2.11, "HSE06-D3(BJ)": -2.3, "rev-vdW-DF2": -1.88, "RPBE": -0.19, "ωB97M-V": -2.27}, {"member": "1", "note": "Its own record lists a doubt. Its largest rise ends at a product far above its lowest.", "r²SCAN+rVV10": 0.25, "HSE06-D3(BJ)": 0.16, "rev-vdW-DF2": 0.16, "RPBE": -0.83, "ωB97M-V": 0.25}], "agreement": {"margin": 0.03, "all methods but RPBE": {"on_each_member's_sign": {"agree": 2, "disagree": 0}, "on_each_pair's_order": {"agree": 1, "disagree": 0}}, "all methods": {"on_each_member's_sign": {"agree": 1, "disagree": 1}, "on_each_pair's_order": {"agree": 0, "disagree": 1}}, "HSE06-D3(BJ) against r²SCAN+rVV10": {"on_each_member's_sign": {"agree": 2, "disagree": 0}, "on_each_pair's_order": {"agree": 1, "disagree": 0}, "mean_difference": -0.14, "mean_absolute_difference_as_percent_of_the_mean_size": 11.9, "mean_absolute_difference_in_changes_between_members_as_percent_of_their_mean_size": 4.2}, "rev-vdW-DF2 against r²SCAN+rVV10": {"on_each_member's_sign": {"agree": 2, "disagree": 0}, "on_each_pair's_order": {"agree": 1, "disagree": 0}, "mean_difference": 0.07, "mean_absolute_difference_as_percent_of_the_mean_size": 13.6, "mean_absolute_difference_in_changes_between_members_as_percent_of_their_mean_size": 13.6}, "ωB97M-V against r²SCAN+rVV10": {"on_each_member's_sign": {"agree": 2, "disagree": 0}, "on_each_pair's_order": {"agree": 1, "disagree": 0}, "mean_difference": -0.08, "mean_absolute_difference_as_percent_of_the_mean_size": 6.8, "mean_absolute_difference_in_changes_between_members_as_percent_of_their_mean_size": 6.8}, "RPBE against r²SCAN+rVV10": {"on_each_member's_sign": {"agree": 1, "disagree": 1}, "on_each_pair's_order": {"agree": 0, "disagree": 1}, "mean_difference": 0.42, "mean_absolute_difference_as_percent_of_the_mean_size": 127.1, "mean_absolute_difference_in_changes_between_members_as_percent_of_their_mean_size": 127.1}}}]}